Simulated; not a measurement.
{"step": "Rh(cod)(Cp)* → Rh(cyclo[CCHCHCHCH])(cod)* + H*", "abbreviations": {"cod": "1,5-cyclooctadiene, C8H12", "Cp": "cyclopentadienyl, C5H5"}, "face": "Rh(100)", "about": "Part of a network of reactions for the thermal atomic layer deposition of Rh on itself. The slab was cut from the crystal at rev-vdW-DF2's lattice (a = 3.811 Å), and is 7.6 Å thick, with its lowest 60% of atoms held. In rev-vdW-DF2 its surface energy is 14% above that of the lowest face that was tried, (111). In rev-vdW-DF2's tests of this slab with Cl, CO and an adatom, a finer k-mesh than the energies' moved an energy of adsorption by up to 0.01 eV (0.6%), a wider cell (where the site was the same) by 0.007 eV (0.4%), and more held layers by 0.02 eV (1.1%), where the percentages are of those energies' mean size.", "method": "Plane-wave PAW DFT in our DFT code. rev-vdW-DF2 made the structures and vibrations, from starts that learned potentials proposed, and r²SCAN+rVV10, optB88-vdW and RPBE are single points on those structures. optB88-vdW is close kin to rev-vdW-DF2, so their agreement shows little, and RPBE has no dispersion, so it binds large fragments too weakly. A star marks what is adsorbed. Each fragment is alone in its cell on a clean face, where a film that grows is crowded and rough. Energies are electronic, with no zero-point energy unless they say so. The slab is Rh125, with its lowest 75 atoms held, in a cell of 1.82 nm² by 27.5 Å, with a dipole correction. Its k-mesh is 2×2 shifted for structures and 3×3 shifted for energies, which are extrapolated from a Gaussian smearing of 0.2 eV. Each energy had a search for lower electronic states. rev-vdW-DF2's also tested for a magnet, and the other methods have spin only where it found one. Wavenumbers are with the slab held still, so by the reduced mass the stretch of a bond to one of its atoms is too low, by up to about half where that atom is much the lighter. Reactants and products are each at their lowest found, and apart, from runs that aren't among those timed here. For a metal complex that any cycle doses, a whole silane, H2, O2, O3 and N2O, that is only among the forms in which it lands from the gas. Free molecules and solids were relaxed in rev-vdW-DF2 too, in cells and meshes of their own, and each method has one cutoff for them and the slab. Atoms count as bonded within 1.22 times the sum of their covalent radii plus 0.1 Å, and hollows of different stacking aren't told apart.", "search": "The learned potential PET-MAD began 18 scans and 40 guesses with the bonds half made, and refined the lowest, which it also tried at 24 other places. Another learned potential climbed from 32 copies of the lowest tops. DFT tried 4 of the lowest paths, and a lower one may exist. Moves between sites and conformers are taken to be faster than the step. One calculator jumped between all these structures, which is the likely cause of any warning on its trajectory's energy.", "known_errors": ["Against 15 barriers of small molecules on Ru, Rh, Ir and NiAl, derived from measurements (three are those of functionals that match molecular beams, one of them RPBE), the mean absolute error was 0.41 eV (46% of the mean size) in rev-vdW-DF2, 0.50 (55%) in r²SCAN+rVV10, 0.35 (39%) in optB88-vdW and 0.16 (18%) in RPBE. On average rev-vdW-DF2 put the 7 from the gas 0.56 eV (77%) too low, the 5 splittings on the surface 0.29 eV (31%) too low and the 3 recombinations 0.28 eV (22%) too high. In rev-vdW-DF2, 29 differences between them of over 0.2 eV (0.87 on average) were 58% off, and 86% had the right sign. So rev-vdW-DF2 missed our pass mark (0.2 eV and 25%, with differences under 50% off and 85% right in sign). RPBE met it. Trends between faces are barely tested. No measured case had a halogen, a precursor or a large ligand, or was on Mo or a silicide.", "In all 26 whole reactions that were checked against tabulated enthalpies (of metal halides, carbonyls and RuO₄), all four methods put the way from the gaseous precursor to the film too far uphill, by a mean 1.6 to 1.9 eV a molecule (47% to 57% of the mean size). Their spread doesn't show this error, and how it's shared among the steps is unknown.", "A random 162 steps were searched again on PET-MAD alone, about three times as hard and from another seed. In rev-vdW-DF2 its top was over 0.1 eV lower (about 14% of a typical barrier) in 24, and that much higher in 11. Only 10 of the lower ones were converged saddles that lead to the products, and those were at most 0.5 eV lower.", "As a test of the program alone, VASP made r²SCAN+rVV10 single points on the same structures for 1099 steps of smaller fragments without spin. Its barriers differed from our DFT code's by a mean 0.004 eV (0.6% of their mean size), and by at most 0.03."], "outcome": "The top is a saddle that was converged on DFT's forces, with a negative curvature along its mode. DFT relaxations from its two sides gave the structures before and after it. Those could stop at 0.05 eV/Å, so either may be a shelf and no true minimum.", "top_above_the_reactants_eV": {"rev-vdW-DF2": 0.73, "r²SCAN+rVV10": 0.71, "optB88-vdW": 0.8, "RPBE": 0.87, "range": "0.16 eV, 21% of their mean size (0.09 eV without RPBE)"}, "top_above_the_free_molecule_eV": {"rev-vdW-DF2": -1.25, "r²SCAN+rVV10": -1.69, "optB88-vdW": -1.16, "RPBE": 0.59, "range": "2.28 eV, 194% of their mean size (0.53 eV without RPBE)", "signs": "differ, but only by RPBE's"}, "reaction_energy_eV": {"rev-vdW-DF2": -2.26, "r²SCAN+rVV10": -2.53, "optB88-vdW": -2.16, "RPBE": -1.06, "range": "1.47 eV, 73% of their mean size (0.37 eV without RPBE)", "signs": "agree"}, "rates": {"about": "By transition-state theory, at kT/h over the highest in free energy of the top and the two sides, with no tunnelling, diffusion or count of equivalent paths. Where two fragments meet, a constant is per site, and is to be multiplied by both coverages. The adsorbate's atoms vibrate harmonically on a rigid slab, with imaginary modes and those under 50 cm⁻¹ raised to that, which understates the entropy of what is loosely bound.", "°C": [200, 300, 400], "forward": {"rev-vdW-DF2_zero_point_change_to_the_top_eV": -0.16, "rev-vdW-DF2_prefactor_over_the_top_at_300_°C_per_s": "2.9e+12", "log10_rate_constant_per_s": {"rev-vdW-DF2": [6.4, 7.5, 8.3], "r²SCAN+rVV10": [6.5, 7.6, 8.4], "optB88-vdW": [5.6, 6.9, 7.7], "RPBE": [4.9, 6.3, 7.2], "range": [1.6, 1.3, 1.2], "range_without_RPBE": [0.9, 0.7, 0.7]}}, "backward": {"rev-vdW-DF2_zero_point_change_to_the_top_eV": 0.06, "rev-vdW-DF2_prefactor_over_the_top_at_300_°C_per_s": "1.1e+13", "log10_rate_constant_per_s": {"rev-vdW-DF2": [-19.4, -13.7, -9.7], "r²SCAN+rVV10": [-22.1, -15.9, -11.6], "optB88-vdW": [-19.1, -13.5, -9.5], "RPBE": [-8.2, -4.4, -1.8], "range": [13.9, 11.5, 9.8], "range_without_RPBE": [3.0, 2.4, 2.1]}}, "from_the_gas": {"about": "Of an ideal gas that is trapped at every collision, and then either leaves or takes this step, on 15 sites a nm².", "collisions_per_site_and_s_at_10_Pa": [4900.0, 4400.0, 4100.0], "log10_chance_per_collision": {"rev-vdW-DF2": [0.0, 0.0, 0.0], "r²SCAN+rVV10": [0.0, 0.0, 0.0], "optB88-vdW": [0.0, 0.0, 0.0], "RPBE": [-9.8, -8.9, -8.2], "range": [9.8, 8.9, 8.2], "range_without_RPBE": [0.0, 0.0, 0.0]}}}, "in_rev-vdW-DF2": {"apart": {"Rh(cod)(Cp)*": "C to 1 Rh (×4); C to 2 Rh", "Rh(cyclo[CCHCHCHCH])(cod)*": "Rh to 4 Rh; C to 1 Rh (×5); H to 1 Rh; C to 2 Rh", "H*": "H to 2 Rh"}, "along_the_path": {"before": {"eV_against_the_top_on_the_structures_mesh": -0.72, "parting_C28–H29_Å": 1.1, "bonded": "C to 1 Rh (×5)"}, "top": {"eV_against_the_top_on_the_structures_mesh": 0.0, "parting_C28–H29_Å": 1.61, "bonded": "C to 1 Rh (×2); C to 2 Rh (×2); H to 1 Rh (×2)"}, "after": {"eV_against_the_top_on_the_structures_mesh": -0.58, "parting_C28–H29_Å": 2.83, "bonded": "C to 1 Rh (×2); C to 2 Rh (×2); H to 2 Rh; H to 1 Rh"}}, "at_the_top": {"bonds_to_the_slab_Å": {"C22–Rh(s)": [2.28], "C26–Rh(s)": [2.22], "C28–Rh(s)": [2.03, 2.22], "H29–Rh(s)": [1.61], "C30–Rh(s)": [2.28, 2.29], "H31–Rh(s)": [1.92]}, "own_bonds_Å": {"Rh1–C2": 2.17, "Rh1–C4": 2.16, "C2–C4": 1.41, "C4–C6": 1.51, "C6–C9": 1.54, "Rh1–C12": 2.12, "C9–C12": 1.52, "Rh1–C14": 2.12, "C12–C14": 1.42, "C14–C16": 1.51, "C2–C19": 1.52, "C16–C19": 1.54, "Rh1–C22": 2.33, "Rh1–C24": 2.18, "C22–C24": 1.45, "Rh1–C26": 2.37, "C24–C26": 1.46, "Rh1–C28": 2.44, "C26–C28": 1.47, "Rh1–C30": 2.3, "C22–C30": 1.48, "C28–C30": 1.49, "C30–H31": 1.14}, "bader_charge_e": -0.05, "bader_charges_e": {"Rh1": 0.46, "C2": -0.09, "C4": -0.09, "C6": 0.06, "C9": 0.05, "C12": -0.08, "C14": -0.07, "C16": 0.06, "C19": 0.06, "C22": -0.12, "C24": -0.1, "C26": -0.12, "C28": -0.2, "C30": -0.25}, "work_function_eV": {"clean": 5.37, "with_it": 4.29}, "d_band_centre_of_the_bonded_atoms_when_clean_eV": -1.69, "largest_move_of_a_slab_atom_Å": 0.2, "wavenumbers_cm-1": "809i 30 35 44 67 75 105 151 163 176 215 224 249 259 297 312 333 352 359 369 382 439 468 491 506 510 561 672 680 738 755 765 774 782 792 810 814 824 827 855 856 878 928 949 961 970 981 992 998 1004 1024 1059 1071 1079 1141 1159 1169 1188 1201 1214 1224 1233 1283 1288 1296 1313 1316 1319 1350 1357 1418 1425 1440 1446 1464 1470 1867 2482 2895 2901 2951 2957 2959 2962 2985 2991 2996 3009 3014 3026 3095 3104 3119", "structure_Å": "Rh1 0.00 0.00 3.90; C2 -0.93 -1.77 4.73; H3 -1.72 -2.06 4.03; C4 0.39 -2.07 4.35; H5 0.53 -2.59 3.40; C6 1.57 -2.16 5.29; H7 2.48 -2.14 4.68; H8 1.58 -3.13 5.82; C9 1.62 -0.99 6.31; H10 2.66 -0.82 6.61; H11 1.07 -1.25 7.23; C12 1.05 0.30 5.72; H13 1.79 1.09 5.55; C14 -0.30 0.71 5.87; H15 -0.49 1.79 5.83; C16 -1.38 -0.08 6.58; H17 -1.28 0.02 7.68; H18 -2.35 0.36 6.31; C19 -1.38 -1.57 6.17; H20 -2.40 -1.98 6.29; H21 -0.74 -2.16 6.84; C22 -1.12 1.36 2.37; H23 -2.10 1.62 2.77; C24 0.13 1.91 2.86; H25 0.23 2.87 3.37; C26 1.25 1.18 2.27; H27 2.29 1.30 2.58; C28 0.70 0.02 1.57; H29 1.50 -1.36 1.79; C30 -0.77 0.07 1.74; H31 -1.42 -0.86 1.90; Rh(s) -1.42 1.54 0.12; Rh(s) 1.34 1.53 0.08; Rh(s) 1.37 -1.30 0.18; Rh(s) -1.44 -1.29 0.02"}}, "notes": ["Rh(cod)(Cp)* is taken as it lands from the gas, with no full bond from its Rh to the slab. A form with one may be much lower, and may be the one in which it lands on another face.", "Whatever has over nine atoms other than H is in a wider cell than the rest. Each energy is taken against its own cell's clean slab."], "doubts": ["Some of these results are doubtful; see the notes after them."], "notes_on_the_results": {"doubts": ["Rh(cyclo[CCHCHCHCH])(cod)* has a ring that lies on the slab, and holds its Rh by only one carbon, so it's well on the way to splitting."]}, "run_times": ["a search for a fragment's poses with the learned potential PET-MAD (156 atoms): 2,037 s on 16 vCPUs (AMD EPYC).", "a search for a step's saddles with the learned potential PET-MAD (156 atoms): 3,769 s on 16 vCPUs (Intel Xeon).", "rev-vdW-DF2 search for a saddle and its ends in our DFT code, with the learned potential PET-MAD choosing the steps, 2 runs (156 atoms): 2,342 to 5,636 s each on 16 vCPUs (AMD EPYC).", "rev-vdW-DF2 relaxation of a slab in our DFT code (125 atoms): 209 s on 16 vCPUs (Intel Xeon).", "a run of our DFT code that needed more memory, 2 runs (125 to 156 atoms): 213 to 1,071 s each on 16 vCPUs (AMD EPYC, Intel Xeon).", "rev-vdW-DF2 single point on a slab in our DFT code, with a search for lower electronic states, 2 runs (125 to 156 atoms): 957 to 1,077 s each on 32 vCPUs (Intel Xeon).", "r²SCAN+rVV10 single point on a slab in our DFT code, with a search for lower electronic states, 2 runs (125 to 156 atoms): 463 to 551 s each on 16 vCPUs (AMD EPYC, Intel Xeon).", "optB88-vdW single point on a slab in our DFT code, with a search for lower electronic states, 2 runs (125 to 156 atoms): 224 to 530 s each on 16 vCPUs (AMD EPYC, Intel Xeon).", "RPBE single point on a slab in our DFT code, with a search for lower electronic states, 2 runs (125 to 156 atoms): 101 to 314 s each on 16 vCPUs (AMD EPYC, Intel Xeon).", "rev-vdW-DF2 single point on a slab in our DFT code, with a search for lower electronic states (125 atoms): 273 s on 16 vCPUs (Intel Xeon).", "searches for saddles and their ends with a learned potential, and not DFT (156 atoms): 28 s on one shared H100.", "rev-vdW-DF2 force constants of an adsorbate by finite differences in our DFT code, 6 runs (156 atoms): 1,532 to 5,447 s each on 16 vCPUs (AMD EPYC, Intel Xeon)."]}